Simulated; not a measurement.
{"formula": "Ba3GaBi3", "space_group": "Cmce", "property": "effective masses", "method": {"name": "r²SCAN+rVV10 without spin–orbit coupling or phonons, as the bare bands' conductivity masses, averaged over each edge's carriers at 300 K", "program": "The DFT code and BoltzTraP2 26.3.1", "known_error": "In our tests on two lead chalcogenides, of whose gaps spin–orbit coupling takes much, masses without it were about four times the measured ones or more."}, "notes": ["A carrier's mass is the harmonic mean over directions.", "The distance to the next band is the least at one k-point, among the states within 0.1 eV of the edge.", "The remaining notes are on the crystal's structure and ground state.", "The ground state's band edges weren't searched for again with spin–orbit coupling, so its gap with that may be too wide. The ground state's two gaps alone don't show whether spin–orbit coupling has inverted the bands.", "Without spin–orbit coupling, the gap in r²SCAN+rVV10 of a compound of Pb, Bi or Po can be far wider than the real one, as it is in PbTe and Bi₂Te₃."], "caution": "Some of these results are doubtful; see the notes after them.", "structure": {"cell": {"a": 21.532, "b": 7.276, "c": 14.325}, "sites": [["Ba", "8f", 0, 0.197, 0.1421], ["Ba", "16g", 0.1729, 0.2031, 0.873], ["Ga", "8d", 0.413, 0, 0], ["Bi", "8f", 0, 0.2044, 0.394], ["Bi", "16g", 0.1607, 0.2079, 0.6225]], "relaxed_in": "r²SCAN+rVV10", "starting_structure": "a calculated one from the Alexandria database"}, "values": {"electron_mass_mₑ": 0.45, "electron_masses_by_direction_mₑ": {"along c": 0.36, "along a": 0.48, "along b": 0.55}, "electron_density_of_states_mass_mₑ": 0.42, "effective_density_of_conduction_states_at_300_K_per_cm3": 6.9e+18, "conduction_bottom_at": "Γ", "distance_to_the_next_conduction_band_eV": 0.28, "hole_mass_mₑ": 0.41, "hole_masses_by_direction_mₑ": {"along c": 0.23, "along b": 0.54, "along a": 0.95}, "hole_density_of_states_mass_mₑ": 0.51, "effective_density_of_valence_states_at_300_K_per_cm3": 9.1e+18, "valence_top_at": "Γ", "distance_to_the_next_valence_band_eV": 0.0}, "ground_state": {"method": "r²SCAN+rVV10", "program": "dft", "energy_above_hull_meV_per_atom": 0, "magnetic_order": "none"}, "notes_on_the_results": {"notes": ["Spin–orbit coupling, which is left out, takes much of HSE06's gap, so the real masses may be far from these, and even several times lighter.", "With spin–orbit coupling HSE06 leaves little or no gap, so the real crystal may be a semimetal without these band edges."]}, "run_times": {"this_property": ["r²SCAN+rVV10 single point with band energies, 6 runs (28 atoms, 24 k-points): from 26 s (bands at 17 k-points) to 1.9 min (bands at 320 k-points) on 16 vCPUs (AMD EPYC), summing to 7.9 min.", "BoltzTraP2, band interpolation and Boltzmann transport (28 atoms, 10 bands, 414 irreducible k-points): 6 s on 4 vCPUs (AMD EPYC).", "Together these used 2.1 vCPU-hours."]}}